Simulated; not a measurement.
{"formula": "Ba3As2P4O16", "space_group": "C2/c", "property": "point defect", "of": {"defect": "Cl on O's site", "site": ["O", "8f", 0.0838, 0.07, 0.072]}, "method": {"name": "DD-RSH-CAM supercell at one k-point, with the atoms held where r²SCAN left them after a search in PBEsol, and corrected for its size", "program": "VASP 6.6.1, with our DFT code for the band gap and the permittivities, and pydefect 0.10.1 for the correction", "known_error": "Seventeen donors' levels were 0.19 eV from measured ones on average, but the six deeper than 0.1 eV were 0.4 off and the worst 1.7."}, "notes": ["Only the nearest neighbours are listed, so longer bonds may be left out.", "In our tests on nine oxides of Zn, Cd or main-group metals, DD-RSH-CAM's gap was always wider than the measured one, by 0.7 eV on average. So this gap may be too wide, and levels may lie nearer one edge or both than is given.", "The remaining notes are on the crystal's structure and ground state.", "The gap in r²SCAN is typically 20 to 30% too narrow, by our tests."], "caution": "Some of these results are doubtful; see the notes after them.", "structure": {"cell": {"a": 20.761, "b": 8.51, "c": 8.934, "beta": 107.73}, "sites": [["Ba", "4e", 0, 0.0321, 0.25], ["Ba", "8f", 0.2125, 0.0695, 0.7742], ["As", "8f", 0.0946, 0.4818, 0.6779], ["P", "8f", 0.1185, 0.2011, 0.0099], ["P", "8f", 0.1413, 0.3057, 0.4436], ["O", "8f", 0.0657, 0.2972, 0.3834], ["O", "8f", 0.0838, 0.07, 0.072], ["O", "8f", 0.0844, 0.3641, 0.0389], ["O", "8f", 0.1027, 0.1924, 0.8319], ["O", "8f", 0.163, 0.381, 0.6169], ["O", "8f", 0.1647, 0.4337, 0.339], ["O", "8f", 0.1823, 0.1588, 0.4561], ["O", "8f", 0.1945, 0.2054, 0.0928]], "relaxed_in": "r²SCAN", "starting_structure": "a guess, made by putting other elements into another crystal's structure, and relaxing or resizing it with learned potentials"}, "values": {"host_band_gap_eV": 8.4, "stable_charges": null, "transition_levels": [{"charges": "+1/-1", "above_valence_band_eV": null, "below_conduction_band_eV": null}]}, "ground_state": {"method": "r²SCAN", "program": "our DFT code", "energy_above_hull_meV_per_atom": 0, "magnetic_order": "none"}, "notes_on_the_results": {"notes": ["Charges from +1 to −1 were calculated, in a supercell of 100 atoms whose images lie 11.2 Å apart. There, at one mean-value k-point, away from Γ, VASP relaxed 13 defect structures with PBEsol, and then, with r²SCAN, the best at each charge that the defect held. A relaxation stops, often at its first step in the second functional, once it is predicted to gain under 4 meV more in the first or 8 meV in the second, and that gain is counted. One that runs out of steps may have up to 50 meV left. The size correction (after Kumagai and Oba) uses a static permittivity of 7.0 to 10.0 by axis. Of three sites it is on the one that is lowest at a charge of +1, by 0.74 and 0.86 eV in PBEsol. Its other charges were started only there, and on another site its levels may differ. Of the eight sites that O has, only three were calculated.", "VASP then ran DD-RSH-CAM on three of the defect's structures and on the perfect cell, with the atoms held. Those are the states that were stable in r²SCAN or might become so, and the hybrid hasn't tested any other charge. The valence-band top is the perfect cell's highest level, moved by r²SCAN's step from its k-point to the true top, and the gap of 8.4 eV is DD-RSH-CAM's by our DFT code. DD-RSH-CAM's share of exact exchange falls from 100% at short range to 34% at long range, which is the inverse of the crystal's electronic permittivity, and is half way between at 0.4 Å.", "The study in r²SCAN has these doubts. At a charge of −1, but for the move of the conduction-band bottom to HSE06's, electrons are bound hardly more deeply than in the perfect crystal, if at all, and may lie on the host. So that charge isn't counted. Whether a charge more negative than +1 is stable isn't known, since that turns on an energy that this method can't give. The hybrid ran only on its structures, so a level beside a charge of −1 isn't settled here either.", "As the Fermi level rises through the gap, the defect's charge seems to go from +1 to −1. (+1/−1) isn't settled, and came out 5.83 eV above the valence-band top and 2.57 eV below the conduction-band bottom. It takes more than one electron at once, but there the charge 0 lies 0.09 eV higher, so near that a negative U isn't shown.", "Counting from the valence-band top, the study from r²SCAN's energies, in HSE06's gap of 6.2 eV, has (+1/−1) at 4.17 eV. That puts (+1/−1) 1.99 eV below HSE06's conduction-band bottom. Not all of that study's levels are settled.", "At a charge of +1, it has 1 P at 2.08 Å and 1 Ba at 3.00 Å, where O had 1 P at 1.52 Å and 1 Ba at 2.71 Å, and lies 0.3 Å off the site. At a charge of −1, it has 7 O at 2.83 to 3.33 Å, 3 Ba at 2.86 to 2.96 Å and 2 P at 3.17 to 3.34 Å, where O had 1 P at 1.52 Å, 5 O at 2.52 to 3.53 Å and 3 Ba at 2.71 to 3.00 Å, and lies 0.7 Å off the site, and one P atom has moved 1.1 Å away from the defect's site.", "At a charge of −1, DD-RSH-CAM leaves a force of 1.3 eV/Å, net of any in the perfect cell, on an atom, so that state might gain up to some tenths of an eV by relaxing.", "At a charge of −1 at least one starting structure didn't settle, or rearranged the whole cell, and is left out."]}, "run_times": {"this_property": ["Our DFT code, r²SCAN DFPT permittivity and Born charges with their ground state (50 atoms, 15 k-points, further k-points of its own for the field's response): 64 s on 16 vCPUs (Intel Xeon).", "Our DFT code, RPA@r²SCAN dielectric matrix at one q-point with its ground state (50 atoms, 1 k-point, 3,136 empty bands, 100 eV screening cutoff): 2.5 min on 16 vCPUs (AMD EPYC).", "Our DFT code, DD-RSH-CAM single point (50 atoms, 9 k-points): 4.7 min on 16 vCPUs (AMD EPYC).", "Our DFT code, DD-RSH-CAM's screened stand-in single point with band energies (50 atoms, 9 k-points, bands at 3 k-points): 8.0 min on 16 vCPUs (Intel Xeon).", "Our DFT code, r²SCAN single point (50 atoms, 15 k-points): 16 s on 16 vCPUs (Intel Xeon).", "Our DFT code, HSE06 single point with band energies (50 atoms, 9 k-points, bands at 3 k-points): 8.6 min on 16 vCPUs (Intel Xeon).", "Our DFT code, r²SCAN single point with band energies (50 atoms, 36 k-points, bands at 4 k-points): 11 s on 16 vCPUs (AMD EPYC).", "Our DFT code, r²SCAN DFPT Γ-point phonons, permittivity and Born charges with their ground state (50 atoms, 15 k-points, further k-points of its own for the field's response): 4.7 min on 16 vCPUs (Intel Xeon).", "pydefect, finite-size charge corrections, 14 runs: 2 to 3 s each on 4 vCPUs (AMD EPYC), summing to 30 s.", "Its runs, timed or not, include those on the perfect crystal, and the semilocal search for the defect's structures."]}}